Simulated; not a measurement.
{"reaction": "[Sn(H₂O)₅]²⁺ + C₂H₃O₂⁻ ⇌ [Sn(C₂H₃O₂)(H₂O)₃]⁺ + 2 H₂O", "what": "Binding of C₂H₃O₂⁻, to give Sn(II) with 1 × acetate, at a net charge of +1", "ligand": {"name": "acetate", "as_a_neutral_molecule": "C₂H₄O₂", "SMILES_without_its_movable_protons,_and_with_its_donors_numbered": "[O-:1]C(C)=[O:2]"}, "about": "An equilibrium in water at 25 °C and infinite dilution, of the sort that decides what wet etches, cleans and polishes dissolve and keep in solution. A complex here has one central atom, and is given in its lowest form found, with whatever number of bound waters that has. Ions and ligands are crossed to fill series, so many of these species would really precipitate, polymerise or react further, or form too slowly to be seen, and none of that is considered.", "series": ["Binding of C₂H₃O₂⁻, to give M(II) with 1 × acetate, at a net charge of +1", "Binding of L, with a charge of −1, to give Sn(II) with 1 × L, at a net charge of +1", "Binding of C₂H₃O₂⁻, to give Sn(II) with n × acetate, at a net charge of +2 − n"], "method": {"solvent": "There are two models of the water, both inside a continuum. The fuller one gives each solute 12 explicit outer waters, beyond any that are bound to its centre. The other has no outer waters. The continuum has no hydrogen bonds, and hydrates small or highly charged ions too weakly, so without outer waters a reaction that neutralises charge is often too favourable by many powers of ten.", "structures": "The learned potential OrbMol-v2, with a cheap continuum and corrections from DFT, searched the number of bound waters, the donors, the protons' places, the shape and the conformation. The lowest forms were then relaxed in B3LYP-D4 by PySCF, in C-PCM water with SMD's radii, with def2-SVP on H to F, def2-TZVP on heavier atoms (less the main groups' f functions), and diffuse functions on N, chalcogens and halogens. They were ranked by their free energy in ωB97M-V, the main method, less 8 kJ/mol for each bound water, which is our estimate of its gain from outer waters. The lowest was given outer waters, as were any close second and any likely form with one or two more bound waters, which may last only among outer ones. The lowest of those was then taken, by that method and the potential's vibrations, or by DFT's own where those were in doubt. It's used in every method. The model with no outer waters uses the form from which that cluster was begun, which needn't be its own lowest. Except under its clusters, a species is described below as it is with no outer waters.", "outer_waters": "The learned potential searched about 250 arrangements of the outer waters on that form, and B3LYP-D4 relaxed the whole of the likeliest cluster in which the solute keeps its protons and ligands. Its vibrations are from one-sided differences of DFT's forces, less the potential's estimate of their anharmonic error. A solute X has the chemical potential of X(H₂O)₁₂, less that of (H₂O)₁₂ at a twelfth of the liquid's concentration. One minimum so stands for the liquid's many arrangements. Bound waters may come off as it relaxes, which leaves more than 12 outer ones, and those further ones are subtracted at water's own chemical potential. The solute's conformation isn't searched again among the waters, so it may keep an inner hydrogen bond that they would really open. A free ligand, or an ion with only water's ligands, usually has the mean of two or three independent searches. Any CCSD(T) value with outer waters is ωB97M-V's, plus what CCSD(T) changes in the reaction without them, in which each proton is for this counted as H₃O⁺ less H₂O. There is none if a species has another form among the waters.", "free_energies": "All methods share the terms for nuclear motion: a rigid rotor with B3LYP-D4's unscaled harmonic vibrations, from differences of its forces, with Grimme's free-rotor entropy for modes under about 100 cm⁻¹. Small imaginary wavenumbers, which waters' nearly free turns often give, count as real. The terms include the spin's multiplicity and the symmetry number, which for a complex and its clusters is that of its donors on the nearest ideal polyhedron, halved if it's chiral and its ligand isn't. A linear complex has the whole molecule's, if that is larger. Other forms, conformers and orbital degeneracy aren't counted. Solutes are at 1 mol/L, and water is the pure liquid.", "further_searches": "The outer waters of [Sn(H₂O)₅]²⁺ were searched three more times than usual, since its first result was in doubt, and it has the mean of the clusters that are given below.", "energies": "Final energies are single points by PySCF, in the def2-TZVPD basis with density fitting, in SMD's continuum of water at 25 °C, with SMD18's radii for Br and I and at least 2 Å for each metal. Elements past Kr have def2's scalar-relativistic core potentials, and there is no other relativity, no spin–orbit coupling and no counterpoise correction. The second continuum is C-PCM, with 1.2 times the van der Waals radii (1.32 Å for H, and at least 2.4 Å for metals) and no surface tensions. The values in a vacuum are on the same structures. There most ions with two or more negative charges don't bind their last electrons, which only the basis holds in. CCSD(T) is a composite estimate of its basis limit in a vacuum, with ωB97M-V's solvation energy added: Hartree–Fock in quadruple zeta, MP2's correlation extrapolated from triple and quadruple zeta (both by PySCF), and Psi4's DLPNO-CCSD(T) less its local MP2 in triple zeta, with its normal cut-offs, but for a tight one on pairs and looser ones on triples. The bases are jun-cc-pV(n+d)Z for H, B to F and Al to Cl, cc-pwCVnZ for the d block, and aug-cc-pwCVnZ less its highest diffuse shell for the heavier p block, with core potentials from Cu on. The d block's outer cores and the heavier p block's d shells are correlated, and other cores are frozen. On 14 small reactions of ours, the local approximation was 0.014 eV (0.6% of their mean size) from canonical CCSD(T) on average, and at most 0.04 eV (3%), and bound every complex a little too weakly.", "water": "With outer waters, a water molecule's chemical potential is the step from (H₂O)₁₂ to (H₂O)₁₃, by the means of about 16 searches of each. Without them, it's that of one molecule in the continuum, at 55.34 mol/L.", "properties": "Charges, spins and Wiberg's bond orders are of ωB97M-V's orbitals in SMD, in intrinsic atomic orbitals that are built on the free atoms' Hartree–Fock orbitals. The frontier levels are that calculation's too, where the lowest empty one is often a diffuse state, and the dipole is about the centre of mass.", "tests": "Of 464 species that were searched again with twice the starts, 13 came out over 14 kJ/mol lower with outer waters, which is 2.5 powers of ten in a constant, and 13 as much higher. The largest fall was 25 kJ/mol. Of 925 searches of outer waters on ions that had several, 1 ended over 25 kJ/mol above their middle one, or the lower of two. Such a stray is left out, but wouldn't be noticed in a complex with a ligand, which nearly always has only one. In 189 reactions with no outer waters, ωB97M-V/def2-QZVPPD was 2.9 kJ/mol from the main method on average (4.2% of their free energies' mean size). In 189 reactions with no outer waters, ωB97M-V by Psi4 was 0.9 kJ/mol from the main method on average (1.3% of their free energies' mean size).", "runs": "The runs below include those on rival forms, whose warnings needn't apply to the forms that are used."}, "results": [{"model": "with 12 outer waters", "equation": "[Sn(H₂O)₅]²⁺ + C₂H₃O₂⁻ ⇌ [Sn(C₂H₃O₂)(H₂O)₃]⁺ + 2 H₂O", "known_error": "Against 553 binding constants that were measured, or follow from measured constants, ωB97M-V's values with 12 outer waters were 2.5 powers of ten off on average (50% of their mean size), with a mean error of +1.8. The other methods' average misses were: PBE0-D3(BJ) 3.3, r²SCAN-D4 2.9, CCSD(T) 2.5 (on 131). Between like-charged cases that differ only in the ion or the ligand, the 2741 changes were off by 67% of their measured mean size, and 92% of the 1754 of a power of ten or more had the right sign. Within one oxidation state, the 2708 changes were off by 67% of their measured mean size, and 92% of the 1736 of a power of ten or more had the right sign. The check of ωB97M-V, whose marks were 2 powers of ten, 50% and 85%, was missed. For the 270 with a ligand that we class, like this one, as binding by one donor, the mean error was +0.3, with a standard deviation of 1.9. For the 137 with this case's charges, the mean error was +1.3, with a standard deviation of 2.0. For the 15 with this ion, the mean error was +0.1, with a standard deviation of 3.9. For the 17 with this ligand, the mean error was +0.6, with a standard deviation of 1.3.", "scatter": "Independent searches of one solute's outer waters scatter by about 6 kJ/mol, which here is a standard deviation of about 1.3 in the value.", "log₁₀ K of binding": {"ωB97M-V": 3.8, "PBE0-D3(BJ)": 5.2, "r²SCAN-D4": 4.3}, "agreement": "The 3 methods agree in sign, and span 1.4, or 37% of ωB97M-V's value. They share the structures and the model of the water, whose errors aren't in that spread."}, {"model": "with no outer waters", "equation": "[Sn(H₂O)₅]²⁺ + C₂H₃O₂⁻ ⇌ [Sn(C₂H₄O₂)(OH)(H₂O)₂]⁺ + 2 H₂O", "known_error": "Against 553 binding constants that were measured, or follow from measured constants, ωB97M-V's values with no outer waters were 9.3 powers of ten off on average (185% of their mean size), with a mean error of +9.3. The other methods' average misses were: PBE0-D3(BJ) 10.0, r²SCAN-D4 10.1, LC-ωPBE-D3(BJ) 10.4, CCSD(T) 9.1 (on 188). Between like-charged cases that differ only in the ion or the ligand, the 2741 changes were off by 121% of their measured mean size, and 93% of the 1754 of a power of ten or more had the right sign. Within one oxidation state, the 2708 changes were off by 120% of their measured mean size, and 93% of the 1736 of a power of ten or more had the right sign. The check of ωB97M-V, whose marks were 2 powers of ten, 50% and 85%, was missed. For the 270 with a ligand that we class, like this one, as binding by one donor, the mean error was +6.9, with a standard deviation of 5.1. For the 137 with this case's charges, the mean error was +7.7, with a standard deviation of 4.2. For the 15 with this ion, the mean error was +10.8, with a standard deviation of 7.8. For the 17 with this ligand, the mean error was +5.8, with a standard deviation of 2.4.", "log₁₀ K of binding": {"ωB97M-V": 10.3, "PBE0-D3(BJ)": 10.8, "r²SCAN-D4": 11.1, "LC-ωPBE-D3(BJ)": 11.4, "CCSD(T)": 11.8}, "agreement": "The 5 methods agree in sign, and span 1.5, or 15% of ωB97M-V's value. They share the structures and the model of the water, whose errors aren't in that spread.", "in_another_continuum": {"ωB97M-V in C-PCM": 16.4}}], "free_energy's_parts_kJ_per_mol": {"ωB97M-V energy in a vacuum": -891.9, "ωB97M-V SMD solvation": 840.0, "B3LYP-D4 nuclear motion, with spin and symmetry": -6.6, "total with no outer waters": -58.5, "ωB97M-V change to the model with outer waters": 36.7, "total with 12 outer waters": -21.8}, "species": [{"species": "[Sn(H₂O)₅]²⁺", "spin": "singlet", "coordination_number": 5, "shape": "irregular, and nearest to square pyramidal", "bonds_to_the_centre": [{"donor": "H₂O", "B3LYP-D4_lengths_Å": [2.319, 2.481, 2.482, 2.491, 2.507], "ωB97M-V_bond_orders": [0.33, 0.26, 0.25, 0.25, 0.25]}], "ωB97M-V_charges_e": {"Sn": 1.26, "H₂O, on average": 0.15}, "most_positive_proton": {"on": "O", "ωB97M-V_charge_e": 0.44, "B3LYP-D4_bond_length_Å": 0.973}, "ωB97M-V_levels_eV": {"highest filled": -10.221, "lowest empty": 0.489}, "ωB97M-V_dipole_D": 5.11, "ωB97M-V_SMD_solvation_energy_kJ_per_mol": -917.5, "CCSD_T1_diagnostic": 0.0118, "B3LYP-D4_zero_point_energy_kJ_per_mol": 315.7, "symmetry_number": 4, "searched": {"relaxations by the learned potential": 264, "constitutions ranked by DFT": 10, "forms that DFT began to relax": 6}, "other_forms": [{"form": "[Sn(H₂O)₆]²⁺", "spin": "singlet", "shape": "pentagonal pyramidal", "donors": {"H₂O": 6}, "free_energy_above_it_with_no_outer_waters_kJ_per_mol": {"ωB97M-V": 6.6, "PBE0-D3(BJ)": 8.4, "r²SCAN-D4": 5.4, "LC-ωPBE-D3(BJ)": 10.0}}, {"form": "[Sn(H₂O)₄]²⁺", "spin": "singlet", "shape": "seesaw", "donors": {"H₂O": 4}, "free_energy_above_it_with_no_outer_waters_kJ_per_mol": {"ωB97M-V": 3.4, "PBE0-D3(BJ)": 4.0, "r²SCAN-D4": 6.8, "LC-ωPBE-D3(BJ)": -0.4}}], "forms_compared_with_outer_waters": {"about": "Each is from its own search, and as DFT left it. Their free energies are by ωB97M-V and the learned potential's vibrations, and are unsure by about 10 kJ/mol. ", "forms": [{"form": "[Sn(H₂O)₅]²⁺", "spin": "singlet", "shape": "square pyramidal", "donors": {"H₂O": 5}, "free_energy_kJ_per_mol": 0}, {"form": "[Sn(H₂O)₆]²⁺", "spin": "singlet", "shape": "pentagonal pyramidal", "donors": {"H₂O": 6}}]}, "its_clusters_with_outer_waters": [{"hydrogen_bonds_given_to_the_outer_waters": 8, "hydrogen_bonds_taken_from_them": 2, "ωB97M-V_charge_on_them_e": 0.56, "B3LYP-D4_bonds_to_the_centre_Å": {"H₂O": [2.218, 2.295, 2.387, 2.653, 2.821]}, "ωB97M-V_chemical_potential_less_that_with_no_outer_waters_kJ_per_mol": -32.2}, {"hydrogen_bonds_given_to_the_outer_waters": 9, "hydrogen_bonds_taken_from_them": 3, "ωB97M-V_charge_on_them_e": 0.55, "B3LYP-D4_bonds_to_the_centre_Å": {"H₂O": [2.281, 2.332, 2.442, 2.587, 2.758]}, "ωB97M-V_chemical_potential_less_that_with_no_outer_waters_kJ_per_mol": -6.0}, {"hydrogen_bonds_given_to_the_outer_waters": 9, "hydrogen_bonds_taken_from_them": 2, "ωB97M-V_charge_on_them_e": 0.58, "B3LYP-D4_bonds_to_the_centre_Å": {"H₂O": [2.224, 2.322, 2.39, 2.698, 2.752]}, "ωB97M-V_chemical_potential_less_that_with_no_outer_waters_kJ_per_mol": -17.1}, {"hydrogen_bonds_given_to_the_outer_waters": 10, "hydrogen_bonds_taken_from_them": 2, "ωB97M-V_charge_on_them_e": 0.6, "B3LYP-D4_bonds_to_the_centre_Å": {"H₂O": [2.259, 2.321, 2.441, 2.565, 2.777]}, "ωB97M-V_chemical_potential_less_that_with_no_outer_waters_kJ_per_mol": -20.9}, {"hydrogen_bonds_given_to_the_outer_waters": 10, "hydrogen_bonds_taken_from_them": 2, "ωB97M-V_charge_on_them_e": 0.63, "B3LYP-D4_bonds_to_the_centre_Å": {"H₂O": [2.229, 2.364, 2.514, 2.525, 2.742]}, "ωB97M-V_chemical_potential_less_that_with_no_outer_waters_kJ_per_mol": -21.6}]}, {"species": "C₂H₃O₂⁻", "spin": "singlet", "ωB97M-V_most_negative_donor's_charge_e": -0.8, "ωB97M-V_levels_eV": {"highest filled": -9.431, "lowest empty": 1.207}, "ωB97M-V_dipole_D": 5.56, "ωB97M-V_SMD_solvation_energy_kJ_per_mol": -301.2, "CCSD_T1_diagnostic": 0.0168, "B3LYP-D4_zero_point_energy_kJ_per_mol": 126.5, "symmetry_number": 1, "searched": {"relaxations by the learned potential": 132, "constitutions ranked by DFT": 1, "forms that DFT began to relax": 1}, "its_clusters_with_outer_waters": [{"hydrogen_bonds_given_to_the_outer_waters": 0, "hydrogen_bonds_taken_from_them": 5, "ωB97M-V_charge_on_them_e": -0.38, "ωB97M-V_chemical_potential_less_that_with_no_outer_waters_kJ_per_mol": -10.3}, {"hydrogen_bonds_given_to_the_outer_waters": 0, "hydrogen_bonds_taken_from_them": 6, "ωB97M-V_charge_on_them_e": -0.39, "ωB97M-V_chemical_potential_less_that_with_no_outer_waters_kJ_per_mol": -15.6}, {"hydrogen_bonds_given_to_the_outer_waters": 0, "hydrogen_bonds_taken_from_them": 5, "ωB97M-V_charge_on_them_e": -0.39, "ωB97M-V_chemical_potential_less_that_with_no_outer_waters_kJ_per_mol": -14.6}]}, {"species": "[Sn(C₂H₄O₂)(OH)(H₂O)₂]⁺", "spin": "singlet", "coordination_number": 4, "shape": "distorted seesaw", "bonds_to_the_centre": [{"donor": "carboxyl O of C₂H₄O₂", "B3LYP-D4_lengths_Å": [2.457], "ωB97M-V_bond_orders": [0.27]}, {"donor": "OH", "B3LYP-D4_lengths_Å": [2.11], "ωB97M-V_bond_orders": [0.58]}, {"donor": "H₂O", "B3LYP-D4_lengths_Å": [2.371, 2.494], "ωB97M-V_bond_orders": [0.31, 0.24]}], "ωB97M-V_charges_e": {"Sn": 1.19, "C₂H₄O₂": -0.01, "OH": -0.48, "H₂O, on average": 0.15}, "the_ligands'_movable_protons_are_on": {"carboxyl O": 1}, "most_positive_proton": {"on": "O", "ωB97M-V_charge_e": 0.436, "B3LYP-D4_bond_length_Å": 0.973}, "ωB97M-V_levels_eV": {"highest filled": -9.893, "lowest empty": 0.54}, "ωB97M-V_dipole_D": 9.78, "ωB97M-V_SMD_solvation_energy_kJ_per_mol": -317.1, "CCSD_T1_diagnostic": 0.0144, "B3LYP-D4_zero_point_energy_kJ_per_mol": 320.3, "symmetry_number": 0.5, "searched": {"relaxations by the learned potential": 176, "constitutions ranked by DFT": 17, "forms that DFT began to relax": 9}, "other_forms": [{"form": "[Sn(C₂H₃O₂)(H₂O)₃]⁺", "spin": "singlet", "shape": "square pyramidal", "donors": {"carboxyl O of C₂H₃O₂": 2, "H₂O": 3}, "free_energy_above_it_with_no_outer_waters_kJ_per_mol": {"ωB97M-V": -13.5, "PBE0-D3(BJ)": -8.0, "r²SCAN-D4": -9.5, "LC-ωPBE-D3(BJ)": -9.5}}, {"form": "[Sn(C₂H₃O₂)(H₂O)₂]⁺", "spin": "singlet", "shape": "pyramidal, with the ion at the apex", "donors": {"carboxyl O of C₂H₃O₂": 2, "H₂O": 2}, "free_energy_above_it_with_no_outer_waters_kJ_per_mol": {"ωB97M-V": -12.5, "PBE0-D3(BJ)": -7.9, "r²SCAN-D4": -6.9, "LC-ωPBE-D3(BJ)": -11.2}}], "B3LYP-D4_harmonic_wavenumbers_cm⁻¹": "45 64 69 72 80 97 112 136 148 154 186 197 258 300 317 378 442 471 482 492 604 625 650 794 935 1022 1048 1136 1340 1394 1407 1438 1510 1570 1581 1655 2120 3047 3134 3179 3724 3737 3786 3801 3817", "B3LYP-D4_atoms_Å": "Sn 0.000 0.000 0.000; O 1.865 -1.358 -0.844; C 1.866 -2.237 -1.728; C 3.047 -3.131 -1.945; O 0.838 -2.454 -2.498; H 3.952 -2.687 -1.514; H 2.843 -4.089 -1.437; H 3.183 -3.341 -3.015; O -0.831 -0.752 -1.788; O -0.291 -2.118 1.026; O -2.410 0.104 0.635; H -1.774 -0.979 -1.752; H -1.148 -2.219 1.476; H -2.924 -0.699 0.444; H -0.228 -2.869 0.410; H -2.556 0.286 1.579; H 0.056 -1.784 -2.257", "its_clusters_with_outer_waters": [{"its_form_in_this_cluster": {"form": "[Sn(C₂H₃O₂)(H₂O)₃]⁺", "spin": "singlet", "shape": "seesaw", "donors": {"carboxyl O of C₂H₃O₂": 1, "H₂O": 3}}, "hydrogen_bonds_given_to_the_outer_waters": 5, "hydrogen_bonds_taken_from_them": 5, "ωB97M-V_charge_on_them_e": 0.18, "B3LYP-D4_bonds_to_the_centre_Å": {"carboxyl O of C₂H₃O₂": [2.352], "H₂O": [2.233, 2.259, 2.591]}, "ωB97M-V_chemical_potential_less_that_with_no_outer_waters_kJ_per_mol": -14.5}], "the_first_cluster's_B3LYP-D4_atoms_Å": "Sn 0.000 0.000 0.000; O 1.769 -1.207 -0.973; C 1.791 -2.322 -1.600; C 3.133 -2.971 -1.806; O 0.742 -2.874 -2.033; H 3.796 -2.274 -2.340; H 3.589 -3.167 -0.823; H 3.042 -3.907 -2.369; O -1.073 -1.056 -1.649; O -0.098 -1.919 1.187; O -2.443 0.004 0.863; H -2.039 -1.303 -1.479; H -0.724 -1.857 1.965; H -3.014 -0.436 0.195; H 0.794 -2.264 1.527; H -2.478 -0.575 1.656; H -0.531 -1.879 -1.846; O -3.882 -4.046 -0.484; H -2.961 -4.186 -0.146; H -4.455 -4.182 0.286; O -1.582 -0.824 -4.471; H -1.342 -0.653 -3.540; H -1.113 -1.669 -4.665; O -1.333 -4.358 0.427; H -0.783 -4.873 -0.211; H -0.873 -3.500 0.540; O 4.014 0.098 -0.136; H 3.877 1.034 -0.344; H 3.224 -0.368 -0.506; O -2.661 -4.411 2.838; H -2.138 -4.581 2.021; H -2.243 -4.951 3.527; O -0.069 -3.168 -4.714; H -0.591 -3.983 -4.771; H 0.290 -3.164 -3.802; O -4.257 -1.085 -3.857; H -3.322 -1.048 -4.180; H -4.640 -1.871 -4.276; O 0.296 -5.531 -1.462; H -0.178 -5.965 -2.187; H 0.532 -4.640 -1.806; O -3.614 -1.454 -1.213; H -3.792 -2.397 -0.960; H -3.966 -1.333 -2.130; O 2.211 -2.811 1.992; H 2.771 -2.024 2.230; H 2.157 -3.346 2.798; O 3.712 -0.610 2.476; H 3.197 0.073 2.931; H 3.842 -0.266 1.554; O -2.043 -1.771 2.994; H -2.328 -2.722 3.043; H -1.885 -1.484 3.906"}], "run_times": ["a search by a learned potential (OrbMol-v2, with a cheap continuum), with single points by B3LYP-D4 in C-PCM water in PySCF, 3 runs (3 to 19 atoms): 18 to 232 s each on 8 vCPUs (AMD EPYC, Intel Xeon).", "relaxation of the likeliest forms by B3LYP-D4 in C-PCM water, in PySCF, 3 runs (13 to 20 atoms): 118 to 482 s each on 8 vCPUs (AMD EPYC).", "a search by a learned potential (OrbMol-v2, with a cheap continuum), with single points and forces by B3LYP-D4 in C-PCM water in PySCF, 2 runs (19 to 23 atoms): 189 to 449 s each on 8 vCPUs (AMD EPYC).", "relaxation of the likeliest forms by B3LYP-D4 in C-PCM water, in PySCF, 2 runs (3 to 7 atoms): 17 to 29 s each on 4 vCPUs (AMD EPYC).", "vibrations by B3LYP-D4 in C-PCM water, in PySCF, 3 runs (3 to 13 atoms): 5 to 442 s each on 4 vCPUs (AMD EPYC).", "def2-TZVPD single points in PySCF, in four functionals in SMD water, and in ωB97M-V also in C-PCM and a vacuum, 10 runs (3 to 20 atoms): 11 to 486 s each on 4 vCPUs (AMD EPYC, Intel Xeon).", "vibrations by B3LYP-D4 in C-PCM water, in PySCF, 5 runs (14 to 19 atoms): 150 to 443 s each on 16 vCPUs (AMD EPYC, Intel Xeon).", "a search of outer waters by a learned potential (OrbMol-v2, with a cheap continuum), 12 runs (43 to 55 atoms): 577 to 1,226 s each on 32 vCPUs (AMD EPYC, Intel Xeon).", "relaxation with outer waters by B3LYP-D4 in C-PCM water, in PySCF, 12 runs (43 to 55 atoms): 378 to 1,214 s each on 16 vCPUs (AMD EPYC).", "def2-TZVPD single points in PySCF, in three functionals in SMD water, 9 runs (52 to 55 atoms): 682 to 1,310 s each on 16 vCPUs (AMD EPYC, Intel Xeon).", "vibrations with outer waters by B3LYP-D4 in C-PCM water, in PySCF, 15 runs (43 to 53 atoms): 1,061 to 1,961 s each on 32 vCPUs (AMD EPYC, Intel Xeon).", "def2-TZVPD single points in PySCF, in three functionals in SMD water, 3 runs (43 atoms): 897 to 1,159 s each on 8 vCPUs (AMD EPYC)."]}